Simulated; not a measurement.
{"formula": "Ti3Pd2Al", "space_group": "Cmmm", "property": "Bader charges", "method": {"name": "r²SCAN, with Bader's analysis of the density", "program": "our DFT code", "known_error": "In our tests on over 100 crystals, our DFT code's and VASP's mean charges of an element differed by 0.01 e in the median, and by about 0.3 e at most, in perchlorates, where our DFT code's match a calculation with all the electrons."}, "notes": ["A Bader charge is not an oxidation state: in a salt it's usually smaller, and in an alloy it also counts how the atoms share the space.", "Our own script averages the atoms' charges, and gives any maximum of the density on a bond between two like atoms of a non-metal or metalloid to those atoms.", "Electrons between the atoms, as in an electride, count as an atom's unless the density has a maximum there.", "The remaining notes are on the crystal's structure and ground state.", "r²SCAN can give a metal moments that are too large, or that the real one lacks, and can choose the wrong order."], "structure": {"cell": {"a": 3.903, "b": 11.817, "c": 4.064}, "sites": [["Ti", "2a", 0, 0, 0], ["Ti", "4i", 0, 0.3313, 0], ["Pd", "4j", 0, 0.1625, 0.5], ["Al", "2c", 0.5, 0, 0.5]], "relaxed_in": "r²SCAN", "starting_structure": "a calculated one from the Alexandria database"}, "values": {"mean_charges_e": {"Ti": 1.09, "Pd": -1.74, "Al": 0.21}, "mean_basin_volumes_Å3": {"Ti": 11.5, "Pd": 22.6, "Al": 14.1}}, "ground_state": {"method": "r²SCAN", "program": "our DFT code", "energy_above_hull_meV_per_atom": 41, "magnetic_order": "antiferromagnetic"}, "run_times": {"this_property": ["Our DFT code, r²SCAN single point with Bader charges (12 atoms, 450 k-points, spin-polarised): 31 s on 16 vCPUs (AMD EPYC)."]}}